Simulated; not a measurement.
{"material": "amorphous SiO₂/largely crystalline HfO₂ with an oxide layer of 75% Tc and 25% Nb", "family": "dipole layers between amorphous silica and largely crystalline hafnia", "design": {"dopant": "Nb", "codopant": "Tc", "share": 75}, "added_cations_1e14_per_cm2": {"Nb": 1.81, "Tc": 5.44}, "method": "Learned potentials made this structure. NEP89 quenched the two films, and PET-MAD relaxed them, and then, with every mass set to 25 u, melted the middle of the stack at 5000 K, held it at 3200 K for 4.5 ps, cooled it to 1400 K in 9 ps and then to 100 K, and relaxed it. r²SCAN at 500 eV (PAW, Γ point, dipole correction) then relaxed it for up to 12 steps, towards 0.12 eV/Å. Atoms tagged 0 stayed where the potentials put them, and those tagged 2 moved as one body. The undoped stacks' and crystalline oxides' values were calculated beforehand in the DFT code, with the same PAW files. A threshold shift is the vacuum step of a blank, which is the same stack with a layer of HfO₂, less this stack's. In trials with Tc alone, no chain of bonds joined the silica to the hafnia in 8 of 11 cells. The shift of such a cell is that of two separate faces with the oxide between them, and not of a bonded gate stack.", "check_against_measurements": "This method missed its check: for six elements, differences between mean shifts were 0.32 V off, where 0.25 was allowed and predicting no change gives 0.44. That supports a large change's direction, and not its size. The other quantities are unchecked. No measured shift was compared for Nb. No measured shift was compared for Tc.", "limits": "There is no silicon channel, gate metal or fixed charge, and the layer was put at the interface by hand. The potentials have no explicit long-range electrostatics. PET-MAD's energies favour large dipoles more than r²SCAN's do, so it probably exaggerates differences between layers. The slab's free faces can set its gap. The melt's height is fixed by an assumed volume for each oxide, which the added thickness mostly repeats.", "note": "This is one small glass. Its step scatters from glass to glass by 0.6 to 1.2 V, depending on the layer, so only the mean of many is a prediction. A state's shares are as the DFT code divides it among the atoms, and another division would give other shares.", "zero_of_the_shifts": "The blank only adds HfO₂ to HfO₂, which should shift nothing, yet its vacuum step lies 0.26 ± 0.05 V from that of the stack with no layer, for an unknown cause. So the zero of these shifts is unsure by about that much, and those from the blank were mostly more negative than the measured ones.", "r2SCAN": {"vacuum_step_hafnia_less_silica_eV": -2.143, "slab_gap_eV": 1.748, "highest_filled_state_shares": {"O": 0.95, "Si": 0.0, "Hf": 0.05, "Nb": 0.0, "Tc": 0.0}, "lowest_empty_state_shares": {"O": 0.47, "Si": 0.0, "Hf": 0.01, "Nb": 0.02, "Tc": 0.5}, "threshold_shift_V": 0.483, "largest_force_left_eV_per_angstrom": 0.71, "dopants": {"Nb": {"effective_coordination_number": 5.29, "oxygen_bond_angstrom": 1.96, "share_of_its_oxygens_on_Si": 0.0, "share_of_its_oxygens_on_Hf": 0.8}, "Tc": {"effective_coordination_number": 3.87, "oxygen_bond_angstrom": 1.714, "share_of_its_oxygens_on_Si": 0.0, "share_of_its_oxygens_on_Hf": 0.38}}, "Si_O_Si_bridges": 48, "oxygens_on_one_Si": 0, "O_O_bonds": 0}, "structure_from_the_learned_potentials": {"cell_angstrom": [10.5, 10.5, 32.0], "elements": "O O O O O O Si O O O O Si O Si O O O O O O Si Si O O O Si O O Si Si O O Si O O O Si Si O O O Si O Si O Si O O O O O Si Si Si O O Si Si O Si O Si O Si O O O Si O O O Si O Hf Hf O O Hf O Hf Hf O O Hf O O Hf O O O O O Hf Hf Hf O O O O O O Hf O Hf O O O Hf O Hf O Hf Hf Hf O O Hf O O O O O O Hf O O O O O O O O Hf O O O Hf Hf O O Hf Hf O O O Nb Nb O O O O O O O O Tc O O O Tc O O O O O O Tc O O O O Tc Tc O O O Tc O", "tags": "0111001010010010101010111001010000101100101101000110011100100100110111011222112211222222211111112221222212221112211111212111122211211221212221111111111111111111111111111111111111", "positions_angstrom": [[5.513, 0.102, 5.644], [9.757, 0.658, 9.989], [0.085, 6.392, 12.261], [6.274, 7.048, 10.367], [1.048, 9.253, 6.408], [4.401, 6.578, 8.533], [4.32, 3.547, 9.745], [0.268, 1.223, 5.603], [5.753, 1.004, 12.612], [9.171, 1.807, 7.59], [7.974, 6.078, 5.475], [4.52, 2.027, 12.316], [6.774, 4.021, 6.454], [9.333, 6.546, 8.217], [8.218, 0.23, 12.095], [2.059, 8.61, 8.722], [9.75, 8.783, 11.27], [5.366, 3.629, 8.535], [9.403, 6.625, 9.834], [2.837, 3.448, 9.095], [5.14, 7.68, 9.438], [8.251, 4.642, 6.254], [4.427, 4.846, 10.716], [8.064, 6.887, 12.158], [4.592, 3.552, 12.969], [6.03, 10.327, 8.659], [4.247, 4.987, 6.491], [6.413, 0.085, 10.2], [10.263, 1.562, 8.742], [2.549, 8.771, 10.241], [8.074, 7.434, 7.662], [4.642, 2.486, 6.236], [9.298, 1.867, 5.969], [9.106, 3.44, 5.532], [0.401, 0.443, 12.377], [2.879, 0.58, 6.144], [6.648, 10.397, 11.813], [1.592, 6.122, 11.696], [4.71, 0.629, 8.118], [7.489, 8.835, 5.548], [3.15, 1.223, 12.748], [4.408, 0.924, 6.528], [1.923, 7.583, 11.11], [1.855, 0.939, 11.799], [7.22, 0.104, 7.605], [4.353, 5.063, 12.327], [5.75, 8.758, 8.421], [9.016, 5.047, 7.643], [2.831, 7.26, 6.587], [1.611, 2.41, 11.179], [2.236, 10.265, 10.746], [1.318, 0.357, 6.524], [1.547, 7.996, 7.314], [1.491, 3.5, 9.998], [2.828, 5.623, 12.657], [1.381, 5.0, 10.552], [7.268, 7.373, 6.229], [4.265, 6.544, 6.911], [6.322, 8.862, 12.285], [5.257, 3.793, 6.922], [1.049, 0.831, 8.061], [6.503, 7.261, 11.963], [5.643, 7.14, 6.268], [7.098, 10.354, 5.993], [4.556, 2.26, 10.701], [4.136, 8.53, 10.374], [0.276, 7.023, 7.597], [9.661, 10.397, 11.437], [5.461, 6.217, 12.702], [0.184, 3.067, 9.18], [8.124, 0.929, 5.331], [9.449, 7.178, 11.374], [2.138, 1.934, 22.843], [0.41, 1.803, 26.238], [0.41, 7.058, 26.236], [5.663, 2.956, 26.66], [9.355, 7.162, 22.452], [5.655, 3.434, 21.209], [9.164, 8.208, 26.661], [9.161, 9.643, 25.132], [0.391, 0.757, 22.511], [9.813, 0.036, 18.62], [2.155, 8.206, 26.662], [7.41, 7.059, 26.241], [7.41, 0.554, 24.652], [3.91, 0.554, 24.65], [2.16, 4.392, 25.139], [5.661, 8.207, 26.669], [9.161, 5.765, 26.61], [5.654, 4.677, 22.938], [5.624, 1.979, 22.776], [2.061, 7.299, 22.81], [5.773, 8.633, 21.314], [0.231, 8.71, 18.023], [7.386, 0.854, 22.535], [7.346, 2.203, 21.028], [7.414, 3.28, 24.845], [3.91, 5.805, 24.654], [0.413, 5.796, 24.657], [9.185, 1.934, 22.737], [0.412, 3.271, 24.847], [3.91, 7.056, 26.241], [5.657, 0.516, 26.606], [2.159, 9.641, 25.131], [9.704, 8.017, 19.454], [0.41, 8.52, 24.838], [2.163, 5.763, 26.611], [5.662, 4.396, 25.135], [0.503, 9.564, 21.201], [3.908, 0.914, 22.538], [3.182, 1.165, 18.354], [5.66, 9.644, 25.137], [9.164, 4.394, 25.138], [7.444, 6.018, 22.495], [5.702, 7.168, 22.795], [9.163, 4.665, 23.016], [2.133, 3.355, 21.333], [5.576, 9.93, 22.903], [2.158, 2.953, 26.668], [5.621, 3.521, 19.103], [3.911, 3.279, 24.85], [8.791, 1.672, 16.555], [2.154, 4.659, 22.984], [3.955, 6.084, 22.558], [3.866, 2.286, 20.992], [9.159, 0.513, 26.605], [3.911, 8.527, 24.852], [0.41, 0.547, 24.653], [7.469, 4.67, 21.047], [0.318, 4.553, 21.094], [7.409, 5.806, 24.657], [5.41, 1.832, 16.805], [9.007, 8.694, 21.179], [9.161, 2.955, 26.664], [5.658, 5.765, 26.609], [3.841, 4.805, 21.05], [7.411, 1.81, 26.234], [0.424, 5.897, 22.556], [7.41, 8.528, 24.85], [2.159, 0.511, 26.603], [3.909, 1.806, 26.235], [9.122, 3.326, 21.242], [2.255, 9.891, 22.985], [1.052, 6.618, 17.865], [2.046, 7.681, 15.538], [3.781, 9.804, 18.775], [2.242, 8.674, 21.44], [7.499, 7.011, 14.922], [3.671, 6.452, 18.624], [9.327, 5.349, 16.179], [2.173, 8.868, 19.142], [3.919, 9.326, 16.934], [1.512, 6.751, 20.54], [5.362, 9.136, 19.298], [0.885, 2.548, 17.264], [2.019, 1.361, 16.958], [7.353, 7.453, 20.984], [3.917, 7.665, 21.15], [7.414, 9.972, 21.048], [5.373, 3.44, 17.336], [0.492, 2.058, 20.949], [9.09, 2.852, 19.104], [4.67, 6.857, 15.608], [7.425, 6.7, 17.664], [9.579, 8.188, 16.523], [9.156, 9.929, 22.963], [3.66, 8.187, 15.484], [2.035, 4.245, 19.118], [2.796, 1.672, 15.518], [3.572, 10.144, 20.88], [1.226, 10.31, 16.83], [8.735, 1.392, 18.202], [8.424, 6.764, 16.309], [3.942, 8.979, 14.032], [3.849, 4.073, 16.923], [7.177, 0.895, 18.549], [2.13, 5.958, 19.052], [6.597, 4.268, 16.525]]}, "structure_after_r2SCAN": {"cell_angstrom": [10.5, 10.5, 32.0], "elements": "O O O O O O Si O O O O Si O Si O O O O O O Si Si O O O Si O O Si Si O O Si O O O Si Si O O O Si O Si O Si O O O O O Si Si Si O O Si Si O Si O Si O Si O O O Si O O O Si O Hf Hf O O Hf O Hf Hf O O Hf O O Hf O O O O O Hf Hf Hf O O O O O O Hf O Hf O O O Hf O Hf O Hf Hf Hf O O Hf O O O O O O Hf O O O O O O O O Hf O O O Hf Hf O O Hf Hf O O O Nb Nb O O O O O O O O Tc O O O Tc O O O O O O Tc O O O O Tc Tc O O O Tc O", "tags": "0111001010010010101010111001010000101100101101000110011100100100110111011222112211222222211111112221222212221112211111212111122211211221212221111111111111111111111111111111111111", "positions_angstrom": [[5.513, 0.102, 5.644], [9.753, 0.664, 9.992], [0.069, 6.403, 12.258], [6.269, 7.051, 10.372], [1.048, 9.253, 6.408], [4.401, 6.578, 8.533], [4.318, 3.55, 9.742], [0.268, 1.223, 5.603], [5.758, 1.03, 12.611], [9.171, 1.807, 7.59], [7.974, 6.078, 5.475], [4.512, 2.037, 12.312], [6.774, 4.021, 6.454], [9.333, 6.546, 8.217], [8.212, 0.223, 12.101], [2.059, 8.61, 8.722], [9.742, 8.789, 11.256], [5.366, 3.629, 8.535], [9.376, 6.62, 9.842], [2.837, 3.448, 9.095], [5.138, 7.682, 9.436], [8.251, 4.642, 6.254], [4.418, 4.848, 10.713], [8.044, 6.936, 12.198], [4.567, 3.563, 12.97], [6.03, 10.327, 8.659], [4.247, 4.987, 6.491], [6.412, 0.102, 10.197], [10.263, 1.562, 8.742], [2.546, 8.774, 10.238], [8.074, 7.434, 7.662], [4.642, 2.486, 6.236], [9.298, 1.867, 5.969], [9.106, 3.44, 5.532], [0.397, 0.442, 12.376], [2.879, 0.58, 6.144], [6.64, 10.416, 11.806], [1.569, 6.127, 11.67], [4.71, 0.629, 8.118], [7.489, 8.835, 5.548], [3.151, 1.222, 12.754], [4.408, 0.924, 6.528], [1.904, 7.586, 11.095], [1.853, 0.939, 11.802], [7.22, 0.104, 7.605], [4.329, 5.072, 12.319], [5.75, 8.758, 8.421], [9.016, 5.047, 7.643], [2.831, 7.26, 6.587], [1.618, 2.414, 11.185], [2.236, 10.267, 10.748], [1.318, 0.357, 6.524], [1.547, 7.996, 7.314], [1.49, 3.496, 9.996], [2.801, 5.624, 12.636], [1.356, 4.999, 10.538], [7.268, 7.373, 6.229], [4.265, 6.544, 6.911], [6.273, 8.888, 12.267], [5.257, 3.793, 6.922], [1.049, 0.831, 8.061], [6.474, 7.286, 11.968], [5.643, 7.14, 6.268], [7.098, 10.354, 5.993], [4.55, 2.266, 10.702], [4.13, 8.521, 10.376], [0.276, 7.023, 7.597], [9.655, 10.402, 11.436], [5.441, 6.223, 12.7], [0.184, 3.063, 9.181], [8.124, 0.929, 5.331], [9.427, 7.191, 11.376], [1.315, 1.659, 23.027], [-0.417, 1.527, 26.396], [-0.416, 6.782, 26.394], [4.836, 2.68, 26.818], [8.558, 6.883, 22.496], [4.83, 3.139, 21.442], [8.338, 7.932, 26.819], [8.335, 9.367, 25.29], [-0.439, 0.468, 22.682], [9.289, 0.127, 18.349], [1.329, 7.93, 26.82], [6.583, 6.784, 26.399], [6.583, 0.278, 24.81], [3.083, 0.278, 24.807], [1.334, 4.116, 25.297], [4.834, 7.931, 26.827], [8.334, 5.49, 26.768], [4.831, 4.396, 23.113], [4.801, 1.685, 22.951], [1.26, 7.015, 22.948], [4.958, 8.354, 21.431], [-0.506, 8.706, 17.922], [6.573, 0.562, 22.692], [6.537, 1.932, 21.2], [6.587, 3.004, 25.003], [3.084, 5.529, 24.812], [-0.413, 5.521, 24.815], [8.363, 1.654, 22.922], [-0.415, 2.995, 25.005], [3.083, 6.78, 26.399], [4.831, 0.24, 26.764], [1.333, 9.365, 25.289], [8.883, 8.203, 19.398], [-0.416, 8.245, 24.996], [1.337, 5.488, 26.769], [4.835, 4.12, 25.293], [-0.322, 9.305, 21.375], [3.075, 0.61, 22.694], [2.836, 0.944, 18.399], [4.833, 9.368, 25.295], [8.338, 4.118, 25.296], [6.64, 5.762, 22.63], [4.886, 6.882, 22.906], [8.325, 4.404, 23.177], [1.312, 3.07, 21.543], [4.737, 9.637, 23.036], [1.332, 2.677, 26.825], [4.811, 3.187, 19.272], [3.084, 3.003, 25.008], [7.956, 1.942, 16.632], [1.348, 4.389, 23.159], [3.126, 5.816, 22.698], [3.042, 2.0, 21.173], [8.333, 0.237, 26.763], [3.085, 8.252, 25.01], [-0.417, 0.271, 24.811], [6.628, 4.399, 21.212], [-0.482, 4.27, 21.315], [6.583, 5.53, 24.815], [5.033, 1.857, 16.767], [8.185, 8.451, 21.231], [8.334, 2.679, 26.822], [4.832, 5.489, 26.767], [3.022, 4.503, 21.22], [6.584, 1.534, 26.392], [-0.386, 5.652, 22.727], [6.583, 8.252, 25.008], [1.332, 0.235, 26.761], [3.083, 1.53, 26.393], [8.304, 3.055, 21.443], [1.438, 9.603, 23.144], [-0.141, 6.398, 18.028], [0.858, 7.845, 16.215], [2.949, 9.599, 18.88], [1.405, 8.41, 21.552], [6.258, 7.874, 14.972], [2.561, 6.222, 18.59], [7.758, 5.791, 15.952], [1.32, 8.633, 19.243], [3.323, 8.857, 17.089], [0.538, 6.568, 20.691], [4.527, 9.021, 19.485], [0.207, 2.385, 17.288], [1.581, 1.461, 16.997], [6.544, 7.182, 21.083], [3.083, 7.383, 21.257], [6.592, 9.704, 21.189], [4.431, 3.206, 17.566], [-0.333, 1.774, 21.131], [8.354, 2.759, 19.285], [3.214, 6.436, 15.583], [6.245, 7.31, 17.662], [8.617, 8.433, 16.516], [8.317, 9.64, 23.097], [2.527, 7.959, 15.726], [0.974, 4.108, 19.252], [2.061, 1.615, 15.406], [2.665, 9.883, 21.014], [0.965, 10.31, 17.108], [8.068, 1.408, 18.205], [7.188, 7.331, 16.267], [2.649, 8.729, 14.24], [2.693, 3.232, 17.287], [6.612, 0.702, 18.6], [1.031, 5.8, 19.137], [5.141, 4.558, 16.889]]}, "run_times": ["melt and quench of 2 cells with the learned potential PET-MAD, 64 runs (178 atoms): 2,289 to 5,426 s each on 4 vCPUs (AMD EPYC, Intel Xeon).", "r²SCAN relaxation, 127 runs (178 atoms): 216 to 880 s each on 16 vCPUs (AMD EPYC, Intel Xeon).", "HSE06 single point, 4 runs (178 atoms): 954 to 1,669 s each on 16 vCPUs (AMD EPYC, Intel Xeon)."]}